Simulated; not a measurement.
{"formula": "Ca5Ge3O11", "space_group": "P-1", "property": "electric field gradients and quadrupole couplings", "method": {"name": "r²SCAN", "program": "dft", "known_error": "In our tests on 74 crystals, 83 quadrupole couplings of various elements lay typically 10% from the measured ones, and within 25% four times in five, though small ones can be far off."}, "notes": ["The gradients are for atoms at rest. Vzz is the tensor's principal value of largest size. A coupling is the size of eQVzz/h, for the isotope's tabulated quadrupole moment Q (Stone, IAEA, INDC(NDS)-0833, 2021). A site's number counts its element's sites in the structure's order.", "The remaining notes are on the crystal's structure and ground state.", "The gap in r²SCAN is typically 20 to 30% too narrow, by our tests."], "caution": "Some of these results are doubtful; see the notes after them.", "values": {"sites": {"Ca1": {"Vzz_1e21_V_per_m2": 3.79, "asymmetry": 0.69, "isotope": "43Ca", "quadrupole_coupling_size_MHz": 3.74, "highest_NQR_line_MHz": 0.762}, "Ca2": {"Vzz_1e21_V_per_m2": 3.09, "asymmetry": 0.18, "isotope": "43Ca", "quadrupole_coupling_size_MHz": 3.05, "highest_NQR_line_MHz": 0.651}, "Ca3": {"Vzz_1e21_V_per_m2": -2.75, "asymmetry": 0.22, "isotope": "43Ca", "quadrupole_coupling_size_MHz": 2.71, "highest_NQR_line_MHz": 0.578}, "Ca4": {"Vzz_1e21_V_per_m2": 5.6, "asymmetry": 0.4, "isotope": "43Ca", "quadrupole_coupling_size_MHz": 5.52, "highest_NQR_line_MHz": 1.16}, "Ca5": {"Vzz_1e21_V_per_m2": 2.6, "asymmetry": 0.28, "isotope": "43Ca", "quadrupole_coupling_size_MHz": 2.57, "highest_NQR_line_MHz": 0.545}, "Ge1": {"Vzz_1e21_V_per_m2": -7.16, "asymmetry": 0.92, "isotope": "73Ge", "quadrupole_coupling_size_MHz": 33.9, "highest_NQR_line_MHz": 5.25}, "Ge2": {"Vzz_1e21_V_per_m2": -5.67, "asymmetry": 0.29, "isotope": "73Ge", "quadrupole_coupling_size_MHz": 26.9, "highest_NQR_line_MHz": 4.45}, "Ge3": {"Vzz_1e21_V_per_m2": 15.4, "asymmetry": 0.57, "isotope": "73Ge", "quadrupole_coupling_size_MHz": 73.1, "highest_NQR_line_MHz": 11.9}, "O1": {"Vzz_1e21_V_per_m2": 8.13, "asymmetry": 0.09, "Vzz_axis": "towards a neighbouring Ge", "isotope": "17O", "quadrupole_coupling_size_MHz": 5.03, "highest_NQR_line_MHz": 1.51}, "O2": {"Vzz_1e21_V_per_m2": 7.97, "asymmetry": 0.1, "Vzz_axis": "towards a neighbouring Ge", "isotope": "17O", "quadrupole_coupling_size_MHz": 4.93, "highest_NQR_line_MHz": 1.48}, "O3": {"Vzz_1e21_V_per_m2": 7.05, "asymmetry": 0.16, "Vzz_axis": "towards a neighbouring Ge", "isotope": "17O", "quadrupole_coupling_size_MHz": 4.37, "highest_NQR_line_MHz": 1.3}, "O4": {"Vzz_1e21_V_per_m2": 9.19, "asymmetry": 0.23, "Vzz_axis": "towards a neighbouring Ge", "isotope": "17O", "quadrupole_coupling_size_MHz": 5.69, "highest_NQR_line_MHz": 1.69}, "O5": {"Vzz_1e21_V_per_m2": 9.78, "asymmetry": 0.09, "Vzz_axis": "towards a neighbouring Ge", "isotope": "17O", "quadrupole_coupling_size_MHz": 6.05, "highest_NQR_line_MHz": 1.81}, "O6": {"Vzz_1e21_V_per_m2": 8.25, "asymmetry": 0.07, "Vzz_axis": "towards a neighbouring Ge", "isotope": "17O", "quadrupole_coupling_size_MHz": 5.1, "highest_NQR_line_MHz": 1.53}, "O7": {"Vzz_1e21_V_per_m2": 8.23, "asymmetry": 0.08, "Vzz_axis": "towards a neighbouring Ge", "isotope": "17O", "quadrupole_coupling_size_MHz": 5.1, "highest_NQR_line_MHz": 1.53}, "O8": {"Vzz_1e21_V_per_m2": 8.3, "asymmetry": 0.54, "Vzz_axis": "at 22° to its shortest bond (to Ge)", "isotope": "17O", "quadrupole_coupling_size_MHz": 5.14, "highest_NQR_line_MHz": 1.47}, "O9": {"Vzz_1e21_V_per_m2": 9.59, "asymmetry": 0.1, "Vzz_axis": "towards a neighbouring Ge", "isotope": "17O", "quadrupole_coupling_size_MHz": 5.93, "highest_NQR_line_MHz": 1.78}, "O10": {"Vzz_1e21_V_per_m2": 10.1, "asymmetry": 0.05, "Vzz_axis": "towards a neighbouring Ge", "isotope": "17O", "quadrupole_coupling_size_MHz": 6.25, "highest_NQR_line_MHz": 1.88}, "O11": {"Vzz_1e21_V_per_m2": 7.2, "asymmetry": 0.04, "Vzz_axis": "towards a neighbouring Ge", "isotope": "17O", "quadrupole_coupling_size_MHz": 4.46, "highest_NQR_line_MHz": 1.34}}}, "structure": {"cell": {"a": 6.959, "b": 6.983, "c": 11.016, "alpha": 85.4, "beta": 84.54, "gamma": 77.55}, "sites": [["Ca", "2i", 0.0044, 0.0318, 0.2433], ["Ca", "2i", 0.0753, 0.4511, 0.7543], ["Ca", "2i", 0.289, 0.7013, 0.0043], ["Ca", "2i", 0.3177, 0.6741, 0.4934], ["Ca", "2i", 0.4589, 0.0941, 0.7673], ["Ge", "2i", 0.194, 0.1829, 0.4636], ["Ge", "2i", 0.2063, 0.2138, 0.0158], ["Ge", "2i", 0.4536, 0.4268, 0.2674], ["O", "2i", 0.0103, 0.6868, 0.8948], ["O", "2i", 0.025, 0.7119, 0.6053], ["O", "2i", 0.1322, 0.1525, 0.8766], ["O", "2i", 0.165, 0.1577, 0.6211], ["O", "2i", 0.2473, 0.578, 0.2114], ["O", "2i", 0.2833, 0.9664, 0.3876], ["O", "2i", 0.2934, 0.994, 0.1027], ["O", "2i", 0.3657, 0.3415, 0.4237], ["O", "2i", 0.3737, 0.3617, 0.9629], ["O", "2i", 0.3996, 0.778, 0.7956], ["O", "2i", 0.4089, 0.427, 0.6695]], "relaxed_in": "r²SCAN", "starting_structure": "a measured one from the Crystallography Open Database"}, "ground_state": {"method": "r²SCAN", "program": "dft", "energy_above_hull_meV_per_atom": 10, "magnetic_order": "none"}, "notes_on_the_results": {"notes": ["By Löwdin's projections, O10's p orbital along the axis of Vzz holds 1.52 electrons, and the two across it 1.77 each on average; O5's p orbital along the axis of Vzz holds 1.53 electrons, and the two across it 1.77 each on average; O9's p orbital along the axis of Vzz holds 1.54 electrons, and the two across it 1.77 each on average. These counts move charge from anions to cations, so they compare only between sites with like neighbours, and to about 0.03 electron. They can explain a change of tens of percent in a gradient, but no smaller one.", "Where the asymmetry is near 1, Vzz's sign and axis say little."]}, "run_times": {"this_property": ["r²SCAN single point with electric field gradients (38 atoms, 90 k-points): 26 s on 16 vCPUs (AMD EPYC).", "r²SCAN single point (38 atoms, 90 k-points): 32 s on 16 vCPUs (AMD EPYC).", "Together these used 15 vCPU-minutes."]}}